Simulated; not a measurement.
{"formula": "CaAlSiO4F", "space_group": "C2/c", "property": "Seebeck coefficient against doping and temperature", "of": {"carriers": "holes"}, "method": {"name": "Boltzmann equation at a constant relaxation time, on HSE06's bands with spin–orbit coupling, as our own script fitted them to its levels and r²SCAN's", "program": "The DFT code and BoltzTraP2 26.3.1"}, "notes": ["BoltzTraP2 interpolated the bands from 177 k-points that symmetry leaves distinct, and misses further points near the edges by about 1 meV.", "Each mass is that of one parabolic band with as many holes and the same conductivity or Seebeck coefficient.", "The values without an axis are for grains of all orientations side by side. In so low a symmetry the axes are the conductivity's principal ones, which are found anew at each doping and temperature.", "While one sign of carrier conducts, the coefficient depends on how the relaxation time changes with energy, and not on its length. The second set of values has scattering in proportion to the density of states, which in doped crystals missed measurements by more, nearly always falling short, and sometimes had the wrong sign.", "Doping only moves the Fermi level in the static crystal's bands, which is crude at 10²¹ per cm³. Phonon drag and polarons are left out, and whether the crystal can be so doped or so heated isn't calculated.", "The remaining notes are on the crystal's structure and ground state.", "The gap in r²SCAN is typically 20 to 30% too narrow, by our tests."], "caution": "Some of these results are doubtful; see the notes after them.", "structure": {"cell": {"a": 6.445, "b": 8.503, "c": 6.923, "beta": 114.81}, "sites": [["Ca", "4e", 0, 0.3356, 0.25], ["Al", "4a", 0, 0, 0], ["Si", "4e", 0, 0.6855, 0.25], ["O", "8f", 0.0981, 0.2054, 0.6113], ["O", "8f", 0.196, 0.4345, 0.9075], ["F", "4e", 0, 0.0676, 0.25]], "relaxed_in": "r²SCAN", "starting_structure": "a measured one from the Crystallography Open Database"}, "values": {"net_doping_per_cm3": [1e+18, 1e+19, 1e+20, 1e+21], "seebeck_coefficient_microvolt_per_K": {"300 K": [659, 461, 269, 119], "600 K": [777, 579, 382, 200], "900 K": [834, 636, 438, 246]}, "seebeck_coefficient_with_scattering_by_density_of_states_microvolt_per_K": {"300 K": [582, 385, 193, 37], "600 K": [691, 493, 297, 120], "900 K": [761, 563, 366, 180]}, "seebeck_coefficient_by_axis_microvolt_per_K": {"best conducting": {"300 K": [665, 468, 276, 128], "600 K": [783, 585, 389, 204], "900 K": [832, 634, 436, 241]}, "second": {"300 K": [652, 454, 262, 110], "600 K": [774, 575, 379, 200], "900 K": [846, 648, 450, 262]}, "third": {"300 K": [647, 450, 256, 92], "600 K": [753, 555, 358, 178], "900 K": [823, 625, 428, 240]}}, "conductivity_over_relaxation_time_1e18_per_ohm_m_s": {"300 K": [0.0079, 0.079, 0.77, 6.1], "600 K": [0.0054, 0.054, 0.53, 4.7], "900 K": [0.0042, 0.042, 0.41, 3.9]}, "conductivity_over_relaxation_time_by_axis_1e18_per_ohm_m_s": {"best conducting": {"300 K": [0.014, 0.14, 1.4, 12], "600 K": [0.01, 0.1, 1.0, 9.4], "900 K": [0.0081, 0.081, 0.81, 7.6]}, "second": {"300 K": [0.0054, 0.054, 0.52, 3.9], "600 K": [0.0035, 0.035, 0.34, 3.0], "900 K": [0.0028, 0.028, 0.27, 2.6]}, "third": {"300 K": [0.004, 0.04, 0.38, 2.6], "600 K": [0.0023, 0.023, 0.23, 1.8], "900 K": [0.0016, 0.016, 0.16, 1.5]}}, "fermi_level_below_the_valence_band_top_eV": {"300 K": [-0.13, -0.07, -0.01, 0.08], "600 K": [-0.34, -0.22, -0.1, 0.03], "900 K": [-0.57, -0.39, -0.21, -0.03]}, "conductivity_mass_in_electron_masses": {"300 K": [3.6, 3.6, 3.7, 4.6], "600 K": [5.2, 5.2, 5.3, 6.0], "900 K": [6.7, 6.7, 6.8, 7.3]}, "seebeck_mass_in_electron_masses": {"300 K": [3.6, 3.6, 3.7, 4.5], "600 K": [4.5, 4.5, 4.5, 4.8], "900 K": [4.7, 4.7, 4.7, 4.7]}, "highest_power_factor_over_relaxation_time_1e10_W_per_m_K2_s": {"300 K": 8.6, "600 K": 19, "900 K": 23}, "doping_at_that_power_factor_per_cm3": {"300 K": 1e+21, "600 K": 1e+21, "900 K": 1e+21}, "seebeck_coefficient_at_that_power_factor_microvolt_per_K": {"300 K": 119, "600 K": 200, "900 K": 246}, "gap_of_these_bands_eV": 7.27}, "ground_state": {"method": "r²SCAN", "program": "dft", "energy_above_hull_meV_per_atom": 0, "magnetic_order": "none"}, "notes_on_the_results": {"notes": ["The bands are r²SCAN's, corrected by a fit to HSE06's own levels at 43 k-points. Near the edges the fit misses a point that is left out of it by about 1 meV, on average.", "The bands have a gap of 7.27 eV, against a gap of 6.18 eV in r²SCAN with spin–orbit coupling.", "Within 0.3 eV of their top, the valence bands have maxima at Γ (one valley) and at Γ (one valley, 0.17 eV lower).", "The highest power factor is sought among the dopings of 10¹⁷ to 10²¹ per cm³ that give the coefficient the carriers' own sign, and leave the Fermi level within 0.5 eV of the gap. At 300, 600 and 900 K it is still rising at one of those limits."], "on_the_method": {"known_error": "In our only tests with gaps over 1 eV in r²SCAN, on three oxides and TiCoSb, whose gaps reach 2.2 eV, it fell short of all 14 measured coefficients, typically by a third."}}, "run_times": {"this_property": ["r²SCAN+SOC single point with band energies, 5 runs (16 atoms, 63 k-points): from 15 s (bands at 40 k-points) to 28 s (bands at 72 k-points) on 16 vCPUs (AMD EPYC), summing to 1.7 min.", "Gaussian-process model of a hybrid's correction to the bands, 3 runs: 1 to 2 s each on 4 vCPUs (AMD EPYC), summing to 4 s.", "HSE06+SOC single point with band energies, 2 runs (16 atoms, 3×3×3 k-mesh, light settings): 83 s (bands at 15 k-points) and 1.8 min (bands at 18 k-points) on 16 vCPUs (AMD EPYC).", "BoltzTraP2, band interpolation and Boltzmann transport (16 atoms, 9 bands, 177 irreducible k-points): 7 s on 4 vCPUs (AMD EPYC).", "BoltzTraP2, band interpolation and search for valleys (16 atoms, 9 bands, 177 irreducible k-points): 3 s on 4 vCPUs (AMD EPYC).", "Together these used 78 vCPU-minutes."]}}